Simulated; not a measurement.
{"material": "amorphous Si₅₁Al₂₇Ca₂₂ oxide", "nominal_atomic_percent": {"Al": 10.21, "Ca": 8.32, "O": 62.19, "Si": 19.28}, "how_its_cells_were_made": "The learned potential PET-MAD-S 1.6 cooled 6 melts of about 98 atoms (starting temperature 3800 to 4400 K) at 84 to 96 K/ps, with its pressure corrected to DFT's, to 45% of their starting temperature, and then to 300 K in a few ps. VASP, in r²SCAN+rVV10 without spin, then relaxed each glass's atoms and volume at 0 K. Springs kept the hot anions from pairing. So fast a quench leaves more disorder than a real glass has, and the composition may really crystallise or unmix.", "cell": "Number 4 of 6. One cell's values scatter about the glass's.", "atoms_in_the_cell": {"Al": 10, "Ca": 8, "O": 61, "Si": 19}, "structure": {"method": "A learned potential's quench, last relaxed in r²SCAN+rVV10 by our DFT code.", "cubic_cell_side_angstrom": 10.642, "positions_angstrom": {"Al": [[7.45, 10.33, 4.42], [4.81, 9.9, 0.48], [5.97, 4.32, 1.9], [9.61, 6.07, 7.14], [7.63, 1.78, 2.04], [4.24, 1.97, 1.58], [10.45, 6.37, 10.43], [4.69, 2.68, 9.11], [2.21, 7.69, 7.64], [7.53, 4.17, 9.94]], "Ca": [[2.26, 4.03, 10.59], [7.8, 7.52, 9.79], [2.49, 9.8, 2.91], [6.99, 7.02, 4.61], [9.4, 3.02, 4.42], [3.97, 0.66, 5.76], [9.88, 2.57, 7.78], [0.69, 6.63, 4.1]], "O": [[0.53, 2.19, 0.43], [9.59, 6.42, 8.86], [7.87, 1.19, 3.65], [8.0, 5.86, 6.28], [1.1, 8.91, 8.15], [2.85, 7.12, 2.33], [0.16, 4.72, 0.52], [2.6, 7.39, 5.92], [7.2, 4.87, 8.41], [7.45, 7.22, 2.29], [7.24, 4.84, 2.92], [2.1, 0.28, 9.78], [0.35, 9.67, 5.47], [4.25, 0.26, 1.81], [5.37, 0.33, 9.8], [1.79, 6.13, 8.27], [6.33, 8.93, 0.7], [6.43, 9.34, 3.37], [3.76, 2.93, 4.92], [6.73, 10.57, 6.05], [8.66, 9.53, 2.07], [10.2, 7.35, 6.09], [5.96, 2.57, 1.93], [3.71, 6.12, 0.06], [10.55, 0.55, 8.98], [2.87, 4.5, 6.62], [7.63, 0.88, 0.55], [3.91, 9.32, 4.74], [3.49, 8.76, 0.46], [0.92, 3.24, 4.19], [1.36, 3.48, 8.59], [4.43, 2.34, 7.37], [0.11, 4.77, 6.74], [8.36, 5.48, 0.52], [4.51, 5.03, 2.27], [3.85, 2.49, 10.61], [1.86, 0.54, 7.03], [9.02, 2.94, 1.85], [9.63, 7.83, 0.51], [0.48, 8.5, 2.75], [0.24, 10.27, 0.93], [4.33, 4.42, 8.89], [10.29, 1.48, 5.87], [5.59, 6.84, 9.03], [7.68, 0.63, 8.51], [5.63, 4.46, 6.24], [5.33, 7.63, 6.35], [3.74, 8.5, 8.16], [4.6, 6.8, 4.21], [6.04, 4.89, 0.17], [8.51, 8.93, 4.81], [2.97, 2.8, 2.46], [8.09, 3.26, 6.43], [6.54, 8.95, 8.2], [8.91, 9.4, 7.27], [2.55, 5.08, 3.88], [2.04, 0.73, 4.48], [9.02, 3.21, 9.89], [6.44, 2.64, 9.58], [1.38, 7.08, 0.12], [9.61, 5.83, 3.05]], "Si": [[3.67, 5.98, 3.16], [4.92, 5.57, 9.8], [8.33, 5.81, 2.14], [7.19, 4.51, 6.83], [10.13, 8.95, 1.6], [5.23, 8.01, 7.94], [1.32, 10.46, 8.38], [4.02, 7.87, 5.33], [4.2, 3.64, 6.37], [2.82, 7.35, 0.67], [2.45, 3.37, 3.88], [7.2, 8.82, 2.06], [0.66, 0.7, 10.47], [9.68, 8.86, 5.92], [6.83, 1.06, 9.84], [7.45, 10.11, 7.42], [1.55, 4.69, 7.56], [0.91, 0.56, 5.59], [9.95, 3.32, 0.57]]}}, "density": {"method": "The volume that VASP's r²SCAN+rVV10 gave after the learned potential's quench.", "known_error": "It was 4% from the measured density (root mean square) in 45 oxide glasses and dense films.", "g_per_cm3": 2.89}, "thermal_conductivity": {"method": "Calculated by the harmonic theory of Allen and Feldman, in r²SCAN+rVV10 without spin, by our plane-wave PAW DFT code. That relaxed the cell's atoms again at its volume, to 0.003 eV/Å, and found its force constants by perturbation theory, at 500 eV and Γ. They were interpolated to 4×4×4 wavevectors, with the long-ranged forces of the Born charges. A mode's diffusivity sums its couplings to the others by the heat flux, and we gave that sum's delta function a Gaussian's standard deviation of 1.4 meV, which is four spacings of the lower half of the modes. The modes have Bose–Einstein statistics, and the structure is frozen at every temperature. Anharmonicity, the long free paths of sound waves, any electrons' heat and a film's interfaces are left out.", "known_error": "It usually reads low, and it failed its check on films. For about 55 bulk oxide glasses at room temperature, it gave a median 0.8 of the measured value, and 0.65 to 1.1 for eight in ten. About a quarter of those were measured as diffusivities, which we multiplied by our own heat capacities. For 19 oxide and nitride films the median was 0.8 too, but that range was 0.5 to 1.6, and it predicted the changes between one laboratory's films no better than assuming none. In–Zn and In–Ga–Zn oxides read 0.45 to 0.75, and no oxide of Hf or Zr could be checked. Other temperatures are nearly unchecked, and the cold values can be much lower still, as Si₃N₄'s was at 100 K.", "cautions": ["Some of these results are doubtful; see the notes after them."], "at_300_k_w_per_m_k": 1.08, "along_x_y_and_z_at_300_k_w_per_m_k": [1.04, 1.21, 0.98], "by_temperature_w_per_m_k": {"100 K": 0.538, "150 K": 0.752, "200 K": 0.898, "250 K": 1.0, "300 K": 1.08, "400 K": 1.18, "500 K": 1.24, "600 K": 1.28}, "notes_on_the_results": {"cautions": ["In this cell, some interpolated modes away from Γ are imaginary, and are left out.", "In this cell, halving or doubling the Gaussian changes the value at 100 K by 18%."]}}, "dielectric_response": {"method": "Perturbation theory in r²SCAN+rVV10 by our DFT code, on a shifted 2×2×2 mesh, with the ions' part from the harmonic modes at Γ. One soft mode can dominate that part in a cell.", "known_error": "These weren't themselves checked against measurements. In 356 oxide cells both constants were a median 2% above those of a method in VASP, whose static constant erred by about 25% against measured oxides. That one was 1.6 to 1.8 times too high for five of nine films with much La or Zr, and only 0.4 to 0.6 of the four highest measured constants, those of Nb₂O₅, SrTa₂O₆, LaLuO₃ and a bismuth borate.", "electronic_dielectric_constant": 2.66, "static_dielectric_constant": 7.97, "mean_born_charges_e": {"Al": 2.75, "Ca": 2.42, "O": -1.75, "Si": 3.15}}, "run_times": ["r²SCAN+rVV10 relaxation, perturbation theory with a field and Allen–Feldman sums in our DFT code (98 atoms): 437 s on 16 vCPUs (AMD EPYC)."]}